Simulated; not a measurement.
{"material": "HfNi₂Ga on Si(111)", "family": "metallic compounds on silicon and germanium", "design": {"semiconductor": "Si", "face": "(111)", "contact": "HfNi2Ga"}, "name": "HfNi₂Ga on Si(111)", "semiconductor": "Si", "semiconductor_face": "(111)", "contact": "HfNi2Ga", "contact_structure": "relaxed from COD 1523077", "contact_space_group": "Fm-3m", "spin": "none, so any magnetic order is left out", "terminating_element": null, "segregated_element": null, "method": "Periodic cells of alternating semiconductor and contact, each with two interfaces and its own orientation of the contact, which takes the strain. The learned potential PET-MAD chose each cell's endings and arrangement. Our DFT code then relaxed all but the semiconductor's middle in r²SCAN (PAW, 480 eV). A barrier joins r²SCAN's Fermi level to the bulk's HSE06 band edges through the electrostatic potential in that middle, with spin–orbit coupling in the valence edge. It and the interface energy are means of the cell's two interfaces. The interface energy is against the bulk semiconductor and the strained contact, whose strain energy is the learned potential's, at the chemical potentials given, which are in the middle of any range that is left free, and against the pure element for any added atoms. That with no reservoir has each cell at the potentials that favour it least, of those that the two crystals allow. A relaxation has settled once its forces are under 0.12 eV/Å and the next step promises under 0.03 eV, or once they are under 0.35 eV/Å and two steps have gained under 0.03 eV.", "check_against_measurements": {"summary": "This method failed its comparison with measurements on such contacts. Against published barriers of 12 compound contacts on Si and Ge, half of them sputtered nitrides and most with one reading, it was 0.30 eV off (root mean square). The difference between two contacts was 0.36 eV off, which is worse than the 0.26 eV of predicting none, and had the right sign in only 7 of 18 pairs that differ by 0.2 eV or more. Three of the nitrides, including the worst miss, had an amorphous layer at the interface, which the calculation lacks, but it fails without them too. SiGe and interface energies are unchecked. So these values are this method's, and aren't known to be a real contact's.", "properties": {}}, "notes": ["every interface is clean and at 0 K; the search lets the outer 3 to 4 Å of each crystal mix, which for a reactive metal can take up most or all of the contact, as that may be only 11 Å thick", "the search is short and can miss the lowest arrangement, and the barriers have no image lowering or band bending", "the k-mesh is shifted to leave out the zone's centre, so states at a band's very edge aren't sampled; a negative barrier means that the Fermi level lies in the band, and its size is rough", "VASP supplied the band edges' small steps from the k-mesh to the true extrema, and the spin–orbit shift"], "caution": "Some of these results are doubtful; see the notes after them.", "electron_barrier_eV": 0.76, "hole_barrier_eV": 0.35, "hse06_band_gap_eV": 1.12, "interface_energy_J_per_m2": -0.11, "interface_energy_with_no_reservoir_J_per_m2": 0.7, "values_are": "means over the cells", "cells_without_a_result": 0, "barrier_standard_error_eV": 0.14, "barrier_standard_error_is": "from the 0.14 eV by which such a contact's cells usually scatter", "chemical_potentials_against_the_elements_eV": {"Si": 0.0, "Hf": -0.74, "Ni": -0.37, "Ga": -0.74}, "cells": [{"contact_face": "(111)", "contact_strains_percent": [4.3, 4.3], "area_angstrom2": 51.3, "formula": "Ga9Hf12Ni28Si62", "electron_barrier_eV": 0.76, "hole_barrier_eV": 0.35, "interface_energy_J_per_m2": -0.11, "rough_electron_barriers_at_the_semiconductors_upper_and_lower_faces_from_the_field_in_its_middle_eV": [0.69, 0.84], "k_mesh": [4, 4, 1], "largest_force_eV_per_angstrom": 0.11, "relaxation_settled": true, "thickest_mixed_layer_angstrom": 1.4, "contact_atoms": 49, "contact_atoms_over_3.6_angstrom_from_the_semiconductors": 27, "structure_from_the_learned_potential": {"lattice_angstrom": [[7.693, 0.0, 0.0], [-3.846, 6.662, 0.0], [-1.705, 0.062, 36.424]], "species": ["Ga", "Ga", "Ga", "Ni", "Ni", "Ni", "Hf", "Hf", "Hf", "Ni", "Ni", "Si", "Si", "Si", "Si", "Ni", "Si", "Ni", "Si", "Ni", "Si", "Si", "Si", "Si", "Si", "Si", "Si", "Si", "Si", "Si", "Si", "Si", "Si", "Si", "Si", "Si", "Si", "Si", "Si", "Si", "Si", "Si", "Si", "Si", "Si", "Si", "Si", "Si", "Si", "Si", "Si", "Si", "Si", "Si", "Si", "Si", "Si", "Si", "Si", "Si", "Si", "Si", "Si", "Si", "Si", "Si", "Si", "Si", "Si", "Si", "Si", "Si", "Ni", "Ni", "Si", "Ni", "Si", "Si", "Si", "Ni", "Ni", "Hf", "Hf", "Hf", "Ni", "Ni", "Ni", "Ga", "Ga", "Ga", "Ni", "Ni", "Ni", "Hf", "Hf", "Hf", "Ni", "Ni", "Ni", "Ga", "Ga", "Ga", "Ni", "Ni", "Ni", "Hf", "Hf", "Hf", "Ni", "Ni", "Ni"], "cartesian_positions_angstrom": [[4.462, 2.296, -14.945], [-3.241, 6.63, -14.878], [0.575, 4.408, -14.782], [2.216, 6.094, -13.883], [-1.845, 4.692, -13.985], [1.183, 2.207, -13.863], [3.417, 0.219, -13.258], [3.413, 3.99, -12.896], [6.339, 2.216, -12.842], [0.557, 0.092, -12.52], [0.614, 4.25, -12.354], [1.818, 1.965, -11.75], [1.994, 6.321, -11.701], [-1.921, 5.06, -11.696], [4.096, 1.326, -10.857], [0.102, 5.728, -10.53], [0.004, 1.148, -10.498], [3.734, 5.59, -10.45], [2.041, 4.069, -10.375], [4.761, 3.39, -10.463], [-0.667, 3.453, -10.385], [3.842, -0.024, -8.41], [3.847, 4.466, -7.504], [-0.01, 0.039, -8.306], [-1.966, 3.275, -8.282], [1.883, 3.359, -8.142], [1.947, 1.092, -7.494], [-0.07, 4.46, -7.439], [5.732, 1.071, -7.462], [1.923, 1.11, -5.104], [0.0, 4.442, -5.104], [5.77, 1.11, -5.104], [3.846, 4.442, -5.104], [3.846, 2.221, -4.318], [1.923, 5.552, -4.318], [0.0, 2.221, -4.318], [-1.923, 5.552, -4.318], [3.846, 2.221, -1.963], [1.923, 5.552, -1.963], [0.0, 2.221, -1.963], [-1.923, 5.552, -1.963], [-1.923, 3.331, -1.178], [-3.846, 6.662, -1.178], [1.923, 3.331, -1.178], [0.0, 6.662, -1.178], [-1.923, 3.331, 1.178], [-3.846, 6.662, 1.178], [1.923, 3.331, 1.178], [0.0, 6.662, 1.178], [0.0, 4.442, 1.963], [1.923, 1.11, 1.963], [3.846, 4.442, 1.963], [5.77, 1.11, 1.963], [0.0, 4.442, 4.318], [1.923, 1.11, 4.318], [3.846, 4.442, 4.318], [5.77, 1.11, 4.318], [1.923, 5.552, 5.104], [3.846, 2.221, 5.104], [-1.923, 5.552, 5.104], [0.0, 2.221, 5.104], [1.838, 5.55, 7.432], [3.833, 2.192, 7.458], [-1.915, 5.578, 7.49], [-0.075, 2.267, 7.519], [3.788, 6.658, 8.125], [1.922, 3.326, 8.202], [5.656, 3.369, 8.38], [3.824, 0.021, 8.435], [4.075, 5.994, 10.318], [-1.245, 2.298, 10.493], [2.617, 3.69, 10.414], [-1.31, 6.158, 10.516], [4.466, 1.118, 10.54], [0.884, 5.434, 10.615], [4.879, 3.926, 10.614], [2.366, 1.564, 11.605], [6.278, 0.259, 11.832], [-0.903, 4.263, 11.904], [0.059, 2.112, 12.418], [0.1, 6.42, 12.612], [-2.785, 6.094, 12.95], [4.87, 2.401, 13.105], [1.699, 4.157, 13.156], [2.3, 1.535, 13.847], [6.233, 0.258, 14.034], [-0.819, 4.309, 14.12], [0.051, 2.091, 14.895], [0.073, 6.543, 14.975], [3.944, 4.362, 14.922], [1.253, 4.36, 15.775], [-2.487, 6.552, 15.656], [5.309, 2.095, 15.738], [2.673, 6.536, 16.587], [2.63, 2.114, 16.412], [-1.256, 4.359, 16.654], [0.077, 2.11, 17.408], [3.788, 4.174, 17.276], [0.084, 6.579, 17.431], [1.37, 4.413, 18.27], [-2.418, 6.699, 18.202], [5.25, 2.153, 18.256], [2.737, 6.792, 19.132], [2.725, 2.285, 19.024], [-1.03, 4.555, 19.202], [0.17, 2.261, 20.019], [4.009, 4.454, 19.819], [0.135, 6.731, 20.019], [1.484, 4.535, 20.781], [-2.489, 6.548, 20.64], [5.285, 2.316, 20.806]]}, "structure_relaxed_in_r2scan": {"lattice_angstrom": [[7.693, 0.0, 0.0], [-3.846, 6.662, 0.0], [-1.649, 0.052, 36.422]], "species": ["Ga", "Ga", "Ga", "Ni", "Ni", "Ni", "Hf", "Hf", "Hf", "Ni", "Ni", "Si", "Si", "Si", "Si", "Ni", "Si", "Ni", "Si", "Ni", "Si", "Si", "Si", "Si", "Si", "Si", "Si", "Si", "Si", "Si", "Si", "Si", "Si", "Si", "Si", "Si", "Si", "Si", "Si", "Si", "Si", "Si", "Si", "Si", "Si", "Si", "Si", "Si", "Si", "Si", "Si", "Si", "Si", "Si", "Si", "Si", "Si", "Si", "Si", "Si", "Si", "Si", "Si", "Si", "Si", "Si", "Si", "Si", "Si", "Si", "Si", "Si", "Ni", "Ni", "Si", "Ni", "Si", "Si", "Si", "Ni", "Ni", "Hf", "Hf", "Hf", "Ni", "Ni", "Ni", "Ga", "Ga", "Ga", "Ni", "Ni", "Ni", "Hf", "Hf", "Hf", "Ni", "Ni", "Ni", "Ga", "Ga", "Ga", "Ni", "Ni", "Ni", "Hf", "Hf", "Hf", "Ni", "Ni", "Ni"], "cartesian_positions_angstrom": [[4.406, 2.309, -14.952], [-3.266, 6.661, -14.89], [0.537, 4.41, -14.765], [2.211, 5.987, -13.886], [-1.867, 4.726, -14.026], [1.139, 2.197, -13.885], [3.455, 0.207, -13.272], [3.41, 3.906, -12.838], [6.33, 2.155, -12.903], [0.511, 0.032, -12.535], [0.625, 4.191, -12.29], [1.766, 1.895, -11.779], [2.01, 6.275, -11.712], [-1.897, 5.047, -11.737], [4.107, 1.364, -10.887], [0.082, 5.77, -10.552], [-0.031, 1.132, -10.512], [3.73, 5.583, -10.405], [2.043, 4.032, -10.371], [4.783, 3.402, -10.48], [-0.664, 3.42, -10.404], [3.847, -0.016, -8.41], [3.849, 4.475, -7.489], [-0.016, 0.05, -8.285], [-1.945, 3.285, -8.28], [1.894, 3.361, -8.131], [1.948, 1.096, -7.495], [-0.058, 4.469, -7.431], [5.727, 1.084, -7.463], [1.923, 1.11, -5.104], [0.0, 4.442, -5.104], [5.77, 1.11, -5.104], [3.846, 4.442, -5.104], [3.846, 2.221, -4.318], [1.923, 5.552, -4.318], [0.0, 2.221, -4.318], [-1.923, 5.552, -4.318], [3.846, 2.221, -1.963], [1.923, 5.552, -1.963], [0.0, 2.221, -1.963], [-1.923, 5.552, -1.963], [-1.923, 3.331, -1.178], [-3.846, 6.662, -1.178], [1.923, 3.331, -1.178], [0.0, 6.662, -1.178], [-1.923, 3.331, 1.178], [-3.846, 6.662, 1.178], [1.923, 3.331, 1.178], [0.0, 6.662, 1.178], [0.0, 4.442, 1.963], [1.923, 1.11, 1.963], [3.846, 4.442, 1.963], [5.77, 1.11, 1.963], [0.0, 4.442, 4.318], [1.923, 1.11, 4.318], [3.846, 4.442, 4.318], [5.77, 1.11, 4.318], [1.923, 5.552, 5.104], [3.846, 2.221, 5.104], [-1.923, 5.552, 5.104], [0.0, 2.221, 5.104], [1.842, 5.54, 7.436], [3.848, 2.185, 7.455], [-1.912, 5.585, 7.467], [-0.079, 2.28, 7.521], [3.786, 6.665, 8.117], [1.934, 3.312, 8.227], [5.651, 3.4, 8.35], [3.828, 0.008, 8.446], [4.09, 5.994, 10.308], [-1.256, 2.294, 10.512], [2.684, 3.623, 10.459], [-1.298, 6.13, 10.549], [4.443, 1.165, 10.581], [0.894, 5.427, 10.651], [4.922, 3.93, 10.594], [2.335, 1.524, 11.625], [6.265, 0.253, 11.826], [-0.883, 4.251, 11.926], [0.048, 2.079, 12.404], [0.1, 6.437, 12.635], [-2.803, 6.045, 12.924], [4.869, 2.404, 13.107], [1.677, 4.126, 13.134], [2.287, 1.496, 13.869], [6.267, 0.263, 14.033], [-0.813, 4.321, 14.148], [0.052, 2.101, 14.898], [0.091, 6.539, 14.997], [3.908, 4.365, 14.898], [1.298, 4.324, 15.794], [-2.583, 6.514, 15.624], [5.303, 2.166, 15.738], [2.631, 6.553, 16.581], [2.617, 2.076, 16.412], [-1.233, 4.375, 16.662], [0.062, 2.1, 17.401], [3.789, 4.185, 17.238], [0.075, 6.585, 17.488], [1.385, 4.409, 18.282], [-2.427, 6.703, 18.182], [5.229, 2.182, 18.262], [2.75, 6.81, 19.116], [2.736, 2.272, 19.038], [-1.034, 4.624, 19.196], [0.147, 2.286, 19.996], [4.018, 4.499, 19.805], [0.175, 6.733, 20.076], [1.517, 4.46, 20.784], [-2.462, 6.621, 20.624], [5.27, 2.371, 20.801]]}}], "notes_on_the_results": {"notes": ["a negative interface energy may mean that the two crystals gain by reacting, or may come from where a free chemical potential was put in its range. The barrier is that of the arrangements found, and another search could give a different one", "the search could add or remove atoms at the chemical potentials given, as if from a reservoir, and the interface energy includes what that gained; had the two crystals been their only source, with pure elements left over, the same cells would give 0.70 J/m², or less if those elements reacted in turn"]}, "run_times": ["structure search with the learned potential PET-MAD (111 atoms): 677 s on 16 vCPUs (AMD EPYC).", "r²SCAN relaxation in our DFT code (111 atoms): 82 s on 16 vCPUs (AMD EPYC).", "r²SCAN single point in our DFT code (111 atoms): 313 s on 16 vCPUs (AMD EPYC)."]}